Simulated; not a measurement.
{"formula": "In4Se3", "space_group": "Pnnm", "property": "relaxed structure and ground state", "method": {"name": "optB86b-vdW", "program": "VASP 6.6.1", "in_general": "The crystal is relaxed with density functional theory in VASP, a plane-wave PAW code, using optB86b-vdW, a nonlocal van der Waals functional, with spin. DFT starts from a learned potential's guess (PET-MAD or PET-OMat) where that lies near the starting structure, and from the starting structure too where the guess goes far. A few collinear magnetic orders are tried wherever a moment survives, and the relaxation keeps the starting symmetry unless such an order lowers it. All this is at 0 K, for perfectly ordered crystals, without zero-point energy, spin–orbit coupling or a Hubbard U. VASP gives the energies, forces and stresses, and our own optimiser moves the atoms and the cell, with the stress corrected for the finite cutoff."}, "structure": {"cell": {"a": 12.381, "b": 15.251, "c": 4.143}, "sites": [["In", "4g", 0.0211, 0.1832, 0], ["In", "4g", 0.1029, 0.4237, 0], ["In", "4g", 0.1445, 0.0299, 0], ["In", "4g", 0.1637, 0.7095, 0], ["Se", "4g", 0.3449, 0.4194, 0], ["Se", "4g", 0.3514, 0.0933, 0], ["Se", "4g", 0.3657, 0.7698, 0]], "relaxed_in": "optB86b-vdW", "starting_structure": "a calculated one from the Materials Project", "before_relaxation": {"space_group": "Pnnm", "cell": {"a": 12.485, "b": 15.579, "c": 4.115}, "sites": [["In", "4g", 0.0263, 0.188, 0], ["In", "4g", 0.1069, 0.4247, 0], ["In", "4g", 0.1439, 0.0361, 0], ["In", "4g", 0.1603, 0.7108, 0], ["Se", "4g", 0.343, 0.4293, 0], ["Se", "4g", 0.3472, 0.0988, 0], ["Se", "4g", 0.3599, 0.7705, 0]]}}, "values": {"volume_Å3_per_atom": 27.94, "density_g_per_cm3": 5.91, "formation_energy_eV_per_atom": -0.427, "band_gap_eV": 0.07, "least_direct_gap_eV": 0.07, "magnetic_order": "none"}, "notes_on_the_results": {"notes": ["Relaxed In₄Se₃: space group Pnnm, 28 atoms in the primitive cell, 27.94 Å³ per atom, 5.91 g/cm³", "Neighbours: In1 has 2 In at 2.79 and 2.81 Å and 4 Se (2 at 2.83 and 2 at 3.39 Å) [InSe₄, flat, with angles of 75, 94, 95 and 169°]. In2 has 5 Se (1 at 3.00, 2 at 3.16 and 2 at 3.36 Å) and 1 In at 3.45 Å [2 more Se at 3.75 Å]. In3 and In4 have 3 Se at 2.66 to 2.74 Å and 1 In at 2.79 to 2.81 Å [InSe₃, with angles of 99, 100, 102 and 107°]. Se1 has 5 In (2 at 2.67, 1 at 3.00 and 2 at 3.39 Å, the nearest two 102° apart). Se2 has 5 In (2 at 2.73, 1 at 2.74 and 2 at 3.36 Å). Se3 has 5 In (1 at 2.66, 2 at 2.83 and 2 at 3.16 Å).", "Formation energy: −0.427 eV per atom, from tetragonal In (space group I4/mmm) and trigonal Se (space group P3_121).", "Magnetism: no moments survive from a start with parallel spins.", "Band gap (optB86b-vdW): 0.07 eV, direct, at a point near k = (0, 0.07, 0). Here k is in the reciprocal axes of the conventional cell."]}, "run_times": {"this_calculation": ["VASP, optB86b-vdW single point (28 atoms, 8 k-points, spin-polarised, light settings): 3.2 min on 32 vCPUs (Intel Xeon).", "The learned potential PET-OMat, finite-difference Hessian to precondition DFT's relaxation, 2 runs (28 atoms): 9 to 11 s each on 4 vCPUs (AMD EPYC).", "VASP, optB86b-vdW relaxation, 2 runs (28 atoms): 16 min (24 k-points, 4 steps) and 19 min (12 k-points, 5 steps) on 32 vCPUs (Intel Xeon).", "VASP, optB86b-vdW single point with band energies (28 atoms, 24 k-points, bands at 163 k-points): 1.8 h on 32 vCPUs (Intel Xeon).", "Together these used 77 vCPU-hours."]}}